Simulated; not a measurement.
{"step": "N2O* → NO* + N*", "covered_by": "CO*, 10 in the cell, or 9.8 a nm²", "face": "Ru(0001)", "about": "Part of a network of reactions for the thermal atomic layer deposition of Ru on itself. The slab was cut from the crystal at rev-vdW-DF2's lattice (a = 2.711, c = 4.276 Å), and is 6.4 Å thick, with its lowest 50% of atoms held. In rev-vdW-DF2's tests of this slab with Cl, CO and an adatom, a finer k-mesh than the energies' moved an energy of adsorption by up to 0.01 eV (0.5%), a wider cell (where the site was the same) by 0.01 eV (0.6%), and more held layers by 0.07 eV (3.3%), where the percentages are of those energies' mean size.", "method": "Plane-wave PAW DFT in our DFT code. rev-vdW-DF2 made the structures and vibrations, from starts that learned potentials proposed, and r²SCAN+rVV10, optB88-vdW and RPBE are single points on those structures. optB88-vdW is close kin to rev-vdW-DF2, so their agreement shows little. RPBE has no dispersion, so it binds large fragments too weakly, to the slab and to each other. A star marks what is adsorbed. Energies are electronic, with no zero-point energy unless they say so. PET-MAD ran with D3 dispersion. The slab is Ru64, with its lowest 32 atoms held, in a cell of 1.02 nm² by 22.5 Å, with a dipole correction. Its k-mesh is 2×2 shifted for structures and 3×3 shifted for energies, which are extrapolated from a Gaussian smearing of 0.2 eV. Each energy had a search for lower electronic states. rev-vdW-DF2's also tested for a magnet, and the other methods have spin only where it found one. In a bond or a structure the slab's atoms are marked (s) and the layer's (l), and z is from the slab's highest atom under the layer alone. Atoms count as bonded within 1.22 times the sum of their covalent radii plus 0.1 Å, and hollows of different stacking aren't told apart. Wavenumbers are with the slab held still, so by the reduced mass the stretch of a bond to one of its atoms is too low, by up to about half where that atom is much the lighter. The layer is held still too, so the stretch of a heavy atom's bond to one of its light atoms can be several times too low. The layer's copies are spectators, and whatever the equation names is added to them. Every structure has that same count, which stay whole on the slab but are arranged anew, and its energy is taken against the layer alone, as its own search arranged it, which needn't be the lowest way. What is added can squeeze the spectators into the rest of a small cell, which can cost more than on a wide face at this coverage. Only a metal atom that is added, bare or in a complex, may bond to spectators, and not if one of its ligands is their like. Any other bond to one counts as another species, and so as another step. Whether such a layer would form, or last at a process's temperature, isn't tested here. Each reactant and product is at its lowest found, in a cell of its own with the whole layer. But N2O* was sought by landing the free molecule, so a lower form may lie behind a barrier. A path may pass through such a form, and the values still count from the given one.", "the_layer_alone_in_rev-vdW-DF2": {"copies_by_their_bonds": {"C to 3 Ru": 7, "C to 1 Ru": 3}}, "search": "The learned potential PET-MAD began 18 scans and 40 guesses with the bonds half made, tried tops in 96 further arrangements of the spectators, and refined the lowest. DFT tried 3 of its lowest paths, and a lower one may exist. Moves between sites, of the spectators too, are taken to be faster than the step.", "known_errors": ["Against 15 barriers of small molecules on Ru, Rh, Ir and NiAl, derived from measurements (three are those of functionals that match molecular beams, one of them RPBE), the mean absolute error was 0.41 eV (46% of the mean size) in rev-vdW-DF2, 0.50 (55%) in r²SCAN+rVV10, 0.35 (39%) in optB88-vdW and 0.16 (18%) in RPBE. On average rev-vdW-DF2 put the 7 from the gas 0.56 eV (77%) too low, the 5 splittings on the surface 0.29 eV (31%) too low and the 3 recombinations 0.28 eV (22%) too high. In rev-vdW-DF2, 29 differences between them of over 0.2 eV (0.87 on average) were 58% off, and 86% had the right sign. So rev-vdW-DF2 missed our pass mark (0.2 eV and 25%, with differences under 50% off and 85% right in sign). RPBE met it. Trends between faces are barely tested. No measured case had a halogen, a precursor or a large ligand, or was on Mo or a silicide.", "That check is of clean faces. Among spectators only two values were checked, water's binding among O on Ru and CO's barrier to burning among O on Rh (with 0.44 of a layer, against the measured 0.5), and the mean absolute error was 0.18 eV (20% of the mean size) in rev-vdW-DF2, 0.33 (37%) in r²SCAN+rVV10, 0.18 (21%) in optB88-vdW and 0.27 (30%) in RPBE. These are too few for a pass.", "A lower arrangement may exist. A fragment that is no step's reactant has seldom had such a start.", "Of 161 random states and tops on covered faces, a search twice as long from another seed found one lower by over 0.1 eV for 29 (18%), by 1.12 eV at most, and only a higher one for 25. It found one for 1 of the 2 that had none.", "In 14 random cases with no spin in the narrower cells, VASP's r²SCAN+rVV10 gave the saddles' heights over their two ends within 0.008 eV of this program's on average (1.0% of their mean size), and 0.04 eV at worst."], "outcome": "The top is a saddle that was converged on DFT's forces, with a negative curvature along its mode. DFT relaxations from its two sides gave the structures before and after it. Those could stop at 0.05 eV/Å, so either may be a shelf and no true minimum.", "top_above_the_reactants_eV": {"covered": {"rev-vdW-DF2": 0.24, "r²SCAN+rVV10": 0.27, "optB88-vdW": 0.33, "RPBE": 0.62, "range": "0.38 eV, 104% of their mean size (0.09 eV without RPBE)"}, "clean": {"rev-vdW-DF2": 0.07, "r²SCAN+rVV10": 0.1, "optB88-vdW": 0.07, "RPBE": 0.05}}, "top_above_the_free_molecule_eV": {"covered": {"rev-vdW-DF2": -0.58, "r²SCAN+rVV10": -0.66, "optB88-vdW": -0.52, "RPBE": 0.73, "range": "1.39 eV, 223% of their mean size (0.14 eV without RPBE)", "signs": "differ, but only by RPBE's"}, "clean": {"rev-vdW-DF2": -1.18, "r²SCAN+rVV10": -1.37, "optB88-vdW": -1.15, "RPBE": -0.15}}, "top_above_the_products_eV": {"covered": {"rev-vdW-DF2": 1.91, "r²SCAN+rVV10": 2.04, "optB88-vdW": 2.01, "RPBE": 1.81, "range": "0.23 eV, 12% of their mean size (0.13 eV without RPBE)"}, "clean": {"rev-vdW-DF2": 2.23, "r²SCAN+rVV10": 2.34, "optB88-vdW": 2.22, "RPBE": 2.25}}, "reaction_energy_eV": {"covered": {"rev-vdW-DF2": -1.67, "r²SCAN+rVV10": -1.77, "optB88-vdW": -1.68, "RPBE": -1.19, "range": "0.58 eV, 37% of their mean size (0.10 eV without RPBE)", "signs": "agree"}, "clean": {"rev-vdW-DF2": -2.16, "r²SCAN+rVV10": -2.24, "optB88-vdW": -2.15, "RPBE": -2.19}}, "rise_of_the_top_from_the_clean_face_eV": {"rev-vdW-DF2": 0.59, "r²SCAN+rVV10": 0.71, "optB88-vdW": 0.63, "RPBE": 0.88, "range": "0.29 eV, 41% of their mean size (0.12 eV without RPBE)", "signs": "agree"}, "entrance": "PET-MAD pressed the molecule through the layer onto the slab and lifted it off in several ways, and DFT relaxed only the highest point of the lowest one or two, with the height of its centre held and springs that keep its bonds from stretching far, which can raise it. A point whose layer then moved by over 0.8 Å is passed over, so the easiest way in may be lower. It lay 3.5 Å from the slab, and at -0.25 eV against the free molecule in rev-vdW-DF2. So no clear barrier over the gas was seen, but the potential may hide one further in. The layer moved by up to 0.3 Å in that relaxation, so a point further in may lie higher.", "rates": {"about": "By transition-state theory, at kT/h over the highest in free energy of the top and the two sides, with no tunnelling, diffusion or count of equivalent paths. Where two fragments meet, a constant is per site, and is to be multiplied by both coverages. The adsorbate's atoms vibrate harmonically on a rigid slab, with imaginary modes and those under 50 cm⁻¹ raised to that, which understates the entropy of what is loosely bound. They leave out the layer's own vibrations and the entropy of its arrangements.", "°C": [200, 300, 400], "forward": {"rev-vdW-DF2_zero_point_change_to_the_top_eV": -0.08, "rev-vdW-DF2_prefactor_over_the_top_at_300_°C_per_s": "6.4e+11", "log10_rate_constant_per_s": {"rev-vdW-DF2": [10.1, 10.4, 10.6], "r²SCAN+rVV10": [9.8, 10.1, 10.4], "optB88-vdW": [9.1, 9.6, 9.9], "RPBE": [6.0, 7.1, 7.8], "range": [4.1, 3.3, 2.8], "range_without_RPBE": [1.0, 0.8, 0.7]}}, "backward": {"rev-vdW-DF2_zero_point_change_to_the_top_eV": -0.02, "rev-vdW-DF2_prefactor_over_the_top_at_300_°C_per_s": "1.4e+13", "log10_rate_constant_per_s": {"rev-vdW-DF2": [-7.0, -3.5, -1.0], "r²SCAN+rVV10": [-8.4, -4.6, -1.9], "optB88-vdW": [-8.1, -4.3, -1.7], "RPBE": [-6.0, -2.6, -0.2], "range": [2.4, 2.0, 1.7], "range_without_RPBE": [1.4, 1.1, 0.9]}}, "from_the_gas": {"about": "Of an ideal gas that is trapped at every collision, and then either leaves or takes this step, on 15 sites a nm². It assumes a free way to where the path begins, which may be a ready hole in the layer, so the real chance may be orders of magnitude lower.", "collisions_per_site_and_s_at_10_Pa": [12000.0, 11000.0, 10000.0], "log10_chance_per_collision_if_the_way_in_is_free": {"rev-vdW-DF2": [0.0, 0.0, -0.1], "r²SCAN+rVV10": [0.0, 0.0, 0.0], "optB88-vdW": [0.0, 0.0, -0.2], "RPBE": [-11.4, -10.0, -9.0], "range": [11.4, 10.0, 9.0], "range_without_RPBE": [0.0, 0.0, 0.2]}}}, "in_rev-vdW-DF2": {"apart": {"N2O*": "N to 1 Ru", "N*": "N to 3 Ru", "NO*": "N to 3 Ru"}, "along_the_path": {"before": {"eV_against_the_top_on_the_structures_mesh": 0.0, "parting_N1–N2_Å": 1.46, "bonded": "N to 3 Ru; N to 1 Ru"}, "top": {"eV_against_the_top_on_the_structures_mesh": 0.0, "parting_N1–N2_Å": 1.53, "bonded": "N to 3 Ru; N to 1 Ru"}, "after": {"eV_against_the_top_on_the_structures_mesh": -0.94, "parting_N1–N2_Å": 2.56, "bonded": "N to 3 Ru; N to 1 Ru"}}, "at_the_top": {"bonds_to_the_slab_Å": {"N1–Ru(s)": [1.96, 1.97, 2.15], "N2–Ru(s)": [1.95]}, "own_bonds_Å": {"N1–N2": 1.53, "N2–O3": 1.18}, "bader_charge_e": -0.69, "bader_charges_e": {"N1": -0.62, "N2": 0.22, "O3": -0.29}, "work_function_eV": {"the_layer_alone": 6.91, "with_it": 6.91}, "wavenumbers_cm-1": "155i 94 205 259 331 396 545 654 1619", "to_the_nearest_spectators_Å": ["N1–C(l) 2.89", "N1–C(l) 2.91", "N2–C(l) 3.17"], "structure_Å": "N1 0.00 0.00 1.21; N2 -1.19 -0.68 1.90; O3 -1.35 -0.76 3.06; Ru(s) -1.54 -0.88 -0.01; Ru(s) 1.24 -0.89 -0.02; Ru(s) -0.16 1.52 -0.02; C(l) -1.67 2.35 1.45; C(l) 1.19 -2.64 1.45; C(l) -1.55 -3.80 1.52"}}, "notes": ["In RPBE the reactant lies above the free molecule at this structure, so barriers and rates from that state mean little there."], "doubts": ["Some of these results are doubtful; see the notes after them."], "notes_on_the_results": {"doubts": ["In rev-vdW-DF2 2 of 5 starts of N2O* on the clean face didn't stay as they were. The lowest of those became N2* + O*, 2.79 eV below the given state, which may be short-lived."]}, "run_times": ["a search for a fragment's layers with the learned potential PET-MAD (104 atoms): 2,716 s on 16 vCPUs (AMD EPYC).", "anneals by molecular dynamics, and relaxations with a learned potential, and not DFT (84 atoms): 67 s on one shared H100.", "relaxations with a learned potential, and not DFT (84 atoms): 2 s on one shared H100.", "rev-vdW-DF2 relaxation of a slab in our DFT code, 4 runs (84 atoms): 60 to 220 s each on 16 vCPUs (AMD EPYC, Intel Xeon).", "rev-vdW-DF2 single point on a slab in our DFT code, with a search for lower electronic states, 3 runs (84 to 87 atoms): 22 to 289 s each on 16 vCPUs (AMD EPYC).", "a search for a fragment's poses with the learned potential PET-MAD (67 atoms): 562 s on 16 vCPUs (AMD EPYC).", "a search for a step's saddles with the learned potential PET-MAD, 2 runs (67 to 87 atoms): 341 to 1,182 s each on 16 vCPUs (AMD EPYC).", "a search for a fragment's poses among spectators with the learned potential PET-MAD (87 atoms): 564 s on 16 vCPUs (AMD EPYC).", "rev-vdW-DF2 search for a saddle and its ends in our DFT code, with the learned potential PET-MAD choosing the steps (87 atoms): 1,007 s on 16 vCPUs (Intel Xeon).", "r²SCAN+rVV10 single point on a slab in our DFT code, with a search for lower electronic states, 2 runs (84 to 87 atoms): 137 to 237 s each on 16 vCPUs (AMD EPYC, Intel Xeon).", "optB88-vdW single point on a slab in our DFT code, with a search for lower electronic states, 2 runs (84 to 87 atoms): 42 to 160 s each on 16 vCPUs (AMD EPYC, Intel Xeon).", "RPBE single point on a slab in our DFT code, with a search for lower electronic states, 2 runs (84 to 87 atoms): 32 to 139 s each on 16 vCPUs (AMD EPYC, Intel Xeon).", "rev-vdW-DF2 force constants of an adsorbate by finite differences in our DFT code (87 atoms): 687 s on 16 vCPUs (Intel Xeon)."]}